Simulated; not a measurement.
{"what": "The passage of one CO molecule from the gas through monolayer 1H-MoS₂ with a hole of one ring (three Mo and three S columns).", "series": ["Gases through monolayer 1H-MoS₂ with a hole of one ring (three Mo and three S columns) (the gas changes)", "CO through openings in monolayer 1H-MoS₂ (the opening changes)", "CO through sheets with a hole of one ring (three metal and three chalcogen columns) (the sheet changes)"], "method": "Plane-wave PAW DFT in VASP 6.6.1, with Gaussian smearing of 0.01 eV, and a correction of the energy for the cell's dipole. Structures, and every value that names no other method, are from r²SCAN+rVV10 on Γ alone, at its own lattice constant. Structures, paths and vibrations are on quicker settings (450 eV, coarser grids and softer datasets), and the values under energies are single points at 500 eV. At each minimum and top the next lower total moment was tried too. So was the next higher, if the free guest and the empty sheet have that much, if moments were opposed, or if the gap for turning a spin was under 1.2 eV. Where a low-lying state had two or more unpaired electrons on separate atoms, one start with those opposed was tried as well. The values of HSE06+D3(BJ), rev-vdW-DF2, RPBE+D3(0) are single points at those structures, from r²SCAN+rVV10's lowest spin state and any of another total within 0.4 eV, and not their own minima or saddles. D3 is added by the library dftd3, with no three-body term. Each value under energies includes the change that r²SCAN+rVV10 gave on a shifted 2×2 k-mesh. The periodic cell is neutral, with one guest, and the sheet free-standing, with no substrate or field. Spin is collinear, with no spin–orbit coupling. Energies are static, with no zero-point or thermal terms, except where they say so.", "search": "The learned potential PET-MAD-S 1.6 proposed the structures. It relaxed the gas from 36 random places and turns within the sheet, each at a fixed height and within 3.9 Å of the defect's middle, and from ten above it. From 4 of the lowest of those in which the gas and the sheet stayed whole, it pulled the gas out to both sides, which gave 4 whole ways through. r²SCAN+rVV10 followed the lowest from end to end, by our own optimiser: each image was relaxed across the path, with a spring to its proposed place, and the saddles of any highest humps were then converged with no spring. A saddle's order was tested only in the gas's own vibrations. Minima were relaxed in r²SCAN+rVV10 with every atom free and the cell fixed. No way was tried on which the gas comes out in pieces or changes atoms with the sheet, and reactions weren't searched for, so a lower route or minimum may exist.", "lab_check": "This kind missed four of its five marks against measurements, in r²SCAN+rVV10, one of them only for want of two rates. The barriers out of bilayer silica's cage for Ar, Kr and Xe are 1% under, 11% over and 22% over those that we infer from release temperatures on Ru (Zhong et al., Adv. Funct. Mater. 29, 1806583), so their rise from Ar to Xe is 57% too steep. Ten wells on graphene are 19% deeper in all than values scaled from graphite's, and neon's twice as deep. Three wells' heights are within 4%. Of twelve measured limits on rates through perfect sheets, ten are met, and for two we have no rate. We found no measured barrier for a known vacancy, boundary or hole, so those are unchecked.", "known_errors": "The search can miss a lower path or minimum. Eight random cases were searched again, harder and from another seed: seven gave the same within 2 meV, and one a top 16% higher. In cells 1.8 times as large, three cases on graphene and h-BN had tops and wells within 7%. The other functionals are at the main one's lattice constant, so part of their spread is strain. In graphene and h-BN, RPBE gains about 0.8 eV for each Å by which the sheet's bonds lengthen in all, which can be most of a low barrier, and rev-vdW-DF2 a third of that. On the chalcogenides that turns the relaxations' noise into up to 0.01 eV, or all of helium's well. ", "definitions": "Energies count from the free, relaxed gas and the empty sheet, unless they say otherwise. The path runs from above the sheet to below it. A height is that of the gas's centre of mass over the sheet's middle plane, as that lies about the opening. A well is a minimum in which the gas is whole, and none of its atoms lies within 1.2 times their covalent radii's sum of one of the sheet's. A minimum that fails that test counts as bonded, but for a noble gas's. The energy that is simply called the well's is that of the lowest before the path's first hump, or where the faces are alike, of any deeper one after its last, whose mirror image would come first. One within the opening is any between the first and last humps, and can lie outside the sheet. The contacts are the shortest, and the tightest for the atoms' covalent radii, and needn't be whole shells. An element's widening is the mean move, away from the gas and within the sheet's plane, of its atom that is nearest to the gas and any up to 0.3 Å further. A tilt is the angle of the line from its O to its C from the upward normal.", "empty_sheet": {"cell": "Mo24S48", "lattice_constant_A": 3.176, "faces_are_alike": true, "widest_straight_channel_radius_to_the_nuclei_A": 3.45, "cell_moment_muB": 0, "largest_opposed_moments_in_the_atoms'_spheres_muB": {"HSE06+D3(BJ)": [0.58, -0.56]}, "gap_between_the_cells_levels_at_Γ_eV": {"HSE06+D3(BJ)": 0.88}, "about": "This is the lowest form that was found from starts near the plain cut. One whose atoms have hopped to other sites could be lower.", "largest_move_as_the_opening_relaxed_A": 0.22}, "free_gas": {"bonds_A": ["O–C 1.135"], "moment_muB": 0}, "outcome": "In r²SCAN+rVV10 the path's images show no hump of over 0.02 eV, so no saddle was climbed. The gas bonds to the opening on its way, so it may stay there, and block it or react further, instead of passing. No well is given, as the one that was found proved unreliable. The search met a minimum in which the gas has bonded to the sheet, 1.87 eV under the free gas in r²SCAN+rVV10, which includes any change in the sheet's own form.", "energies": {"bonded_minimum_over_the_free_gas_eV": {"r²SCAN+rVV10": -1.87, "HSE06+D3(BJ)": -2.01, "rev-vdW-DF2": -1.66, "RPBE+D3(0)": -1.55}}, "bonded_minimum": {"height_A": -0.05, "from_the_axis_A": 0.97, "tilt_degrees": 89, "own_bonds_A": ["O–C 1.157"], "closest_contacts_A": ["C to Mo 2.06"], "bader_charge_e": -0.32, "largest_move_of_a_sheet_atom_A": 0.09, "cell_moment_muB": {"r²SCAN+rVV10": 2.0, "HSE06+D3(BJ)": 0.0, "rev-vdW-DF2": 2.0, "RPBE+D3(0)": 2.0}, "largest_opposed_moments_in_the_atoms'_spheres_muB": {"HSE06+D3(BJ)": [0.88, -1.12]}, "gap_between_the_cells_levels_at_Γ_eV": {"r²SCAN+rVV10": 0.39, "HSE06+D3(BJ)": 0.73}}, "path": {"about": "In r²SCAN+rVV10 on the quicker settings and the coarser mesh, with the smearing's entropy. Here energies count from the first image, in which the gas is already near the sheet. The images include the saddles that were climbed. The others are only roughly relaxed, on springs, and can lie a few per cent over those. Of two humps that mirror each other only one was climbed. ", "images_height_A": [4.95, 4.41, 3.87, 3.39, 2.88, 2.4, 1.98, 1.55, 1.07, 0.55, 0.01, -0.53, -1.05, -1.54, -1.97, -2.41, -2.93, -3.37, -3.87, -4.41, -4.95], "images_eV": [0.0, -0.04, -0.11, -0.36, -1.08, -1.41, -1.55, -1.62, -1.67, -1.74, -1.77, -1.74, -1.67, -1.58, -1.56, -1.39, -1.0, -0.3, -0.11, -0.04, 0.0], "images_tilt_degrees": [175, 176, 176, 172, 164, 155, 141, 125, 112, 100, 90, 80, 69, 55, 40, 27, 19, 14, 12, 12, 13], "images_cell_moment_muB": [0.0, 0.0, 0.0, 0.0, 0.0, 0.0, 0.0, 0.0, 0.0, 0.0, 2.0, 0.0, 0.0, 0.0, 0.0, 0.0, 0.0, 0.0, 0.0, 0.0, 0.0]}, "structures": {"about": "Cartesian positions in Å, from r²SCAN+rVV10, of the guest and then of 24 of the sheet's atoms about its way.", "cell": [[14.29, 8.25, 0.0], [-14.29, 8.25, 0.0], [0.0, 0.0, 17.0]], "empty": ["Mo 3.16 1.83 0.00", "S -3.15 3.60 1.56", "S -3.15 3.60 -1.55", "Mo -1.55 4.48 0.00", "S 0.00 3.46 1.52", "S 0.00 3.45 -1.51", "Mo 1.55 4.48 0.00", "S 3.15 3.60 1.56", "S 3.15 3.61 -1.56", "Mo -3.10 -3.59 0.00", "S -1.55 -4.53 1.56", "S -1.55 -4.53 -1.56", "Mo 0.00 -3.66 0.00", "S 1.55 -4.53 1.55", "S 1.55 -4.53 -1.56", "Mo 3.10 -3.58 0.00", "S 2.99 -1.72 1.51", "S 3.00 -1.72 -1.52", "Mo -4.66 -0.90 0.00", "S -2.99 -1.72 1.51", "S -2.99 -1.72 -1.51", "S -4.70 0.93 1.55", "S -4.70 0.93 -1.55", "Mo -3.16 1.83 0.00"], "bonded_minimum": ["O -0.41 0.23 -0.06", "C -1.41 0.81 -0.03", "Mo 3.18 1.82 0.00", "S -3.14 3.63 1.57", "S -3.14 3.62 -1.57", "Mo -1.54 4.50 0.00", "S 0.02 3.53 1.52", "S 0.02 3.54 -1.52", "Mo 1.56 4.52 0.00", "S 3.15 3.60 1.55", "S 3.15 3.60 -1.55", "Mo -3.13 -3.61 0.00", "S -1.54 -4.53 1.55", "S -1.54 -4.53 -1.55", "Mo 0.01 -3.66 0.00", "S 1.56 -4.54 1.55", "S 1.56 -4.54 -1.56", "Mo 3.12 -3.59 0.00", "S 3.01 -1.74 1.51", "S 3.01 -1.74 -1.52", "Mo -4.67 -0.92 0.00", "S -3.05 -1.79 1.52", "S -3.05 -1.79 -1.52", "S -4.71 0.91 1.57", "S -4.71 0.91 -1.57", "Mo -3.20 1.85 0.00"]}, "run_times": ["r²SCAN+rVV10 relaxations of the perfect sheet's unit in VASP, at eight lattice constants (3 atoms): 1,317 s on 8 vCPUs (AMD EPYC).", "starting structures, relaxed by the learned potential PET-MAD-S 1.6, 2 runs (72 atoms): 32 to 167 s each on 4 vCPUs (AMD EPYC, Intel Xeon).", "r²SCAN+rVV10 relaxation in VASP, with any trials of other spin states, 7 runs (72 to 74 atoms): 2,685 to 21,823 s each on 32 vCPUs (AMD EPYC, Intel Xeon).", "r²SCAN+rVV10 relaxation in VASP, with any trials of other spin states (2 atoms): 258 s on 8 vCPUs (AMD EPYC).", "a search for resting places and paths, by the learned potential PET-MAD-S 1.6 (74 atoms): 837 s on 8 vCPUs (AMD EPYC).", "r²SCAN+rVV10 relaxation of one image across its path, in VASP, 21 runs (74 atoms): 1,742 to 13,001 s each on 16 vCPUs (AMD EPYC, Intel Xeon).", "single points in VASP, with any trials of other spin states, by r²SCAN+rVV10, rev-vdW-DF2, RPBE+D3(0), 3 runs (72 to 74 atoms): 12,218 to 34,376 s each on 16 vCPUs (AMD EPYC).", "single points in VASP, with any trials of other spin states, by r²SCAN+rVV10, HSE06+D3(BJ), 3 runs (72 to 74 atoms): 17,677 to 31,143 s each on 32 vCPUs (AMD EPYC).", "the guest's vibrations by finite differences, in r²SCAN+rVV10, in VASP (2 atoms): 657 s on 8 vCPUs (AMD EPYC).", "single points in VASP, with any trials of other spin states, by r²SCAN+rVV10, rev-vdW-DF2, RPBE+D3(0) (2 atoms): 190 s on 8 vCPUs (Intel Xeon).", "single points in VASP, with any trials of other spin states, by r²SCAN+rVV10, HSE06+D3(BJ) (2 atoms): 131 s on 8 vCPUs (Intel Xeon).", "single points in VASP, with any trials of other spin states, by r²SCAN+rVV10 (2 atoms): 113 s on 8 vCPUs (AMD EPYC)."]}